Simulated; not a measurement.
{"formula": "Sr2GaSbTe5", "space_group": "Cmc2_1", "property": "relaxed structure and formation energy", "method": {"name": "r²SCAN+rVV10", "program": "dft"}, "notes": ["A learned potential took the relaxation's first steps, and DFT finished it. No distortion of lower symmetry was looked for, except any that an order of spins or orbitals brings, so the crystal may be unstable against one.", "The values with spin–orbit coupling rest on a further run, with no atom moved. All the others leave it out.", "The hull is built from a list of measured and predicted phases of these elements, in the same method. Most of those were relaxed by a learned potential and then loosely by DFT, which in a few left the potential's cell as it was.", "A label such as Sr1 counts that element's sites, in the structure's order.", "Our list of phases has no other structure of this formula, so none was compared.", "Without spin–orbit coupling, a narrow gap in r²SCAN+rVV10 of a compound of Sb, Te, Hg or Tl can be too wide as well as too narrow."], "caution": "Some of these results are doubtful; see the notes after them.", "structure": {"cell": {"a": 4.377, "b": 19.837, "c": 13.618}, "sites": [["Sr", "4a", 0, 0.1121, 0], ["Sr", "4a", 0, 0.1256, 0.3669], ["Ga", "4a", 0, 0.4371, 0.2471], ["Sb", "4a", 0, 0.211, 0.6586], ["Te", "4a", 0, 0.0448, 0.6359], ["Te", "4a", 0, 0.2824, 0.0071], ["Te", "4a", 0, 0.3122, 0.3202], ["Te", "4a", 0, 0.3556, 0.6813], ["Te", "4a", 0, 0.4971, 0.911]], "relaxed_in": "r²SCAN+rVV10", "before_relaxation": {"source": "a calculated one from the Alexandria database", "space_group": "Cmc2_1", "cell": {"a": 4.427, "b": 20.164, "c": 13.674}, "sites": [["Sr", "4a", 0, 0.1119, 0], ["Sr", "4a", 0, 0.1245, 0.3673], ["Ga", "4a", 0, 0.4352, 0.2427], ["Sb", "4a", 0, 0.2117, 0.6567], ["Te", "4a", 0, 0.0478, 0.6295], ["Te", "4a", 0, 0.2805, 0.0039], ["Te", "4a", 0, 0.3113, 0.318], ["Te", "4a", 0, 0.3558, 0.6811], ["Te", "4a", 0, 0.4983, 0.9078]]}}, "values": {"formation_energy_eV_per_atom": -1.041, "energy_above_hull_meV_per_atom": 15, "cohesive_energy_eV_per_atom": 3.51, "band_gap_eV": 0.6, "gap_is_direct": false, "least_direct_gap_eV": 0.98, "density_g_per_cm3": 5.64, "volume_Å3_per_atom": 32.84, "magnetic_order": "none", "formation_energy_with_spin_orbit_eV_per_atom": -1.033, "band_gap_with_spin_orbit_eV": 0.56, "least_direct_gap_with_spin_orbit_eV": 0.86, "dimensions_of_bonding": 3, "is_polar": true, "nearest_neighbours_Å": {"Ga–Te": 2.59, "Sb–Te": 2.89, "Sr–Te": 3.33}, "neighbours": {"Sr1": "8 Te at 3.36 to 3.62 Å", "Sr2": "8 Te at 3.33 to 4.00 Å [1 more Te at 4.62 Å]", "Ga": "4 Te (1 at 2.59, 1 at 2.67 and 2 at 2.69 Å) [GaTe₄ tetrahedron, angles 98 to 115°]", "Sb": "6 Te at 2.89 to 3.31 Å [SbTe₆ octahedron, uneven bonds, angles 85 to 94°]", "Te1": "2 Ga at 2.69 Å (109° apart), 1 Sb at 3.31 Å and 2 Sr at 3.62 and 4.00 Å", "Te2": "2 Sb at 3.01 Å (93° apart) and 3 Sr (1 at 3.38 and 2 at 3.43 Å)", "Te3": "1 Ga at 2.67 Å, 2 Sb at 3.14 Å and 3 Sr (2 at 3.61 and 1 at 3.76 Å)", "Te4": "1 Sb at 2.89 Å and 4 Sr at 3.36 Å", "Te5": "1 Ga at 2.59 Å and 4 Sr (2 at 3.33 and 2 at 3.39 Å)"}, "shortest_distances_of_other_pairs_Å": {"Ga–Sb": 3.86}, "lowest_mixture_of_other_formulas": [{"formula": "SrGa2Te4", "space_group": "Cccm", "share_of_atoms": 0.389, "formation_energy_eV_per_atom": -0.876, "structure_is_from": "the Materials Project"}, {"formula": "SrTe", "space_group": "Fm-3m", "share_of_atoms": 0.333, "formation_energy_eV_per_atom": -2.04, "structure_is_from": "the Materials Project"}, {"formula": "Sb2Te3", "space_group": "R-3m", "share_of_atoms": 0.278, "formation_energy_eV_per_atom": -0.128, "structure_is_from": "the Materials Project"}], "energy_above_that_mixture_meV_per_atom": 15}, "notes_on_the_results": {"notes": ["With a gap as narrow as this crystal's, r²SCAN+rVV10 can put the wrong valley lowest, as it does in Ge.", "Through its 8 Te, Sr1 shares faces with 3 Sr, edges with 3 Sr, 2 Ga and 3 Sb, and corners with 4 Sr, 2 Ga and 3 Sb. Through its 8 Te, Sr2 shares faces with 3 Sr and 1 Sb, edges with 3 Sr and 2 Sb, and corners with 4 Sr, 5 Ga and 2 Sb. Through its 4 Te, Ga shares edges with 2 Sr and 2 Sb, and corners with 7 Sr and 2 Ga (Ga–Te–Ga 109°). Through its 6 Te, Sb shares a face with 1 Sr, edges with 5 Sr, 2 Ga and 2 Sb, and corners with 5 Sr.", "The formation energy is relative to fcc Sr (ferromagnetic in r²SCAN+rVV10, unlike the real metal; the moments lower that metal by about 8 meV per Sr atom), α-Ga, rhombohedral Sb and trigonal Te.", "No moments survive from a start with parallel spins.", "The band gap is indirect, from a point near k = (0.23, 1, 0) to Γ. The least direct gap lies at Γ. Here k is in the reciprocal axes of the conventional cell."], "on_the_method": {"known_error": "On compounds with a large volume per atom in our tests, it missed measured formation enthalpies by 0.06 eV per atom and volumes by 1.7% on average. Its competing phases and elements may have used any of our builds. Put on one zero, their energies agreed within 0.13 meV per atom in nine of ten, but about one magnetic run in fifty ended in another state."}}, "run_times": {"relaxation_and_ground_state": ["The learned potential PET-MAD, first guess at the structure, which DFT may not use (18 atoms): 15 s on 4 vCPUs (AMD EPYC).", "r²SCAN+rVV10 single point, 2 runs (18 atoms, 20 k-points): 18 s and 32 s (spin-polarised) on 4 vCPUs (AMD EPYC).", "r²SCAN+rVV10 single point (18 atoms, 80 k-points): 16 s on 16 vCPUs (AMD EPYC).", "r²SCAN+rVV10 relaxation (18 atoms, 40 k-points, 8 steps): 34 s on 16 vCPUs (AMD EPYC).", "r²SCAN+rVV10 single point with band energies, 2 runs (18 atoms, 80 k-points): 25 s (bands at 12 k-points) and 54 s (bands at 66 k-points) on 16 vCPUs (AMD EPYC).", "r²SCAN+rVV10+SOC single point with band energies (18 atoms, 20 k-points, bands at 10 k-points): 38 s on 16 vCPUs (AMD EPYC).", "Together these used 49 vCPU-minutes."]}}